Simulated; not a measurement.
{"formula": "Cu2Al2TeS3", "space_group": "C2", "property": "band gap", "method": {"name": "HSE06, without phonons or spin–orbit coupling, but for the values that name the coupling", "program": "dft", "known_error": "In our tests on 80 compounds of Cu or Ag, HSE06 missed the measured gap by 0.35 eV on average, and was usually too narrow."}, "notes": ["The change that spin–orbit coupling makes to the gap is from HSE06 made self-consistent with it."], "structure": {"cell": {"a": 12.077, "b": 5.477, "c": 5.485, "beta": 116.09}, "sites": [["Cu", "4c", 0.1373, 0, 0.861], ["Al", "4c", 0.1322, 0.5438, 0.4005], ["Te", "2a", 0, 0.2655, 0], ["S", "2b", 0, 0.7721, 0.5], ["S", "4c", 0.2501, 0.2784, 0.7402]], "relaxed_in": "r²SCAN", "starting_structure": "a calculated one from the Open Quantum Materials Database"}, "values": {"band_gap_eV": 2.38, "gap_type": "direct", "valence_top_at": "Γ", "conduction_bottom_at": "Γ", "least_direct_gap_eV": 2.38, "band_gap_with_spin_orbit_eV": 2.35, "least_direct_gap_with_spin_orbit_eV": 2.35}, "ground_state": {"method": "r²SCAN", "program": "dft", "energy_above_hull_meV_per_atom": 46, "band_gap_eV": 1.62, "band_gap_with_spin_orbit_eV": 1.61, "magnetic_order": "none"}, "run_times": {"this_property": ["HSE06 single point with band energies (8 atoms, 60 k-points, bands at 4 k-points): 63 s on 16 vCPUs (Intel Xeon).", "HSE06 single point (8 atoms, 3×3×3 k-mesh): 13 s on 16 vCPUs (AMD EPYC).", "HSE06+SOC single point (8 atoms, 3×3×3 k-mesh): 56 s on 16 vCPUs (AMD EPYC).", "Together these used 35 vCPU-minutes."]}}